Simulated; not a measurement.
{"formula": "InGeO3", "space_group": "P-31m", "property": "point defect", "of": {"defect": "Cl on O's site"}, "method": {"name": "r²SCAN supercell at one k-point, searched from several starting structures in PBEsol, relaxed in VASP, given its energies by single points in our DFT code, corrected for its size, and set against HSE06's band edges", "program": "VASP 6.6.1 for the supercells' structures, with our DFT code for their energies, our DFT code for the band edges and the permittivity, and pydefect 0.10.1 for the correction", "known_error": "Twenty donors' levels were 0.15 eV from measured ones on average, but the seven deeper than 0.1 eV were 0.4 off and the worst 1.4; formation energies were 0.5 eV off for Schottky and Frenkel pairs, nearly all in halides, and a like calculation of neutral oxygen vacancies was 0.8 eV off. All those tests but the oxygen vacancies' had VASP's energies for the supercells, and not our DFT code's. The cells weren't relaxed again in our DFT code, which would usually change the energies only slightly."}, "notes": ["Charges from +1 to −1 were calculated, in a supercell of 80 atoms whose images lie 10.6 Å apart. There, at one mean-value k-point, away from Γ, VASP relaxed eleven defect structures with PBEsol, and then, with r²SCAN, the best at each charge that the defect held. A relaxation stops, often at its first step in the second functional, once it is predicted to gain under 4 meV more in the first or 8 meV in the second, and that gain is counted. One that runs out of steps may have up to 50 meV left. The size correction (after Kumagai and Oba) uses a static permittivity of 7.9 to 10.6 by axis.", "The remaining notes are on the crystal's structure and ground state.", "The gap of an oxide of Zn, Cd, In or tetravalent Sn in r²SCAN is often half the real one."], "caution": "Some of these results are doubtful; see the notes after them.", "structure": {"cell": {"a": 5.316, "c": 5.959}, "sites": [["In", "2c", "1/3", "2/3", 0], ["Ge", "2e", 0, 0, 0.2967], ["O", "6k", 0.317, 0, 0.1973]], "relaxed_in": "r²SCAN", "starting_structure": "a calculated one from the Alexandria database"}, "values": {"host_band_gap_eV": 2.74, "stable_charges": [1, 0], "transition_levels": [{"charges": "+1/0", "above_valence_band_eV": 2.69, "below_conduction_band_eV": 0.05, "kind": "shallow donor"}], "formation_energy_with_fermi_level_at_valence_band_top_eV": {"+1": -0.95, "0": 1.74, "-1": 4.98}, "formation_energy_with_fermi_level_in_mid_gap_eV": 0.42, "growth_for_these_energies": {"favours_the_defect": "most", "chemical_potentials_from_elements_at_0_K_eV": {"Cl": -1.73, "O": -2.75}, "in_equilibrium_with": ["the phases into which the crystal would decompose, in its place", "elemental Ge", "solid In₂O₃ from the Materials Project", "solid In₂Ge₂O₇ from the Materials Project", "solid InOCl from the Materials Project"]}}, "ground_state": {"method": "r²SCAN", "program": "our DFT code", "energy_above_hull_meV_per_atom": 82, "magnetic_order": "none"}, "notes_on_the_results": {"notes": ["Aligned by the mean electrostatic potential, HSE06's valence-band top lies 0.55 eV below r²SCAN's, and its conduction-band bottom 0.25 eV above r²SCAN's, whose gap is 1.94 eV with the supercell's settings. Unless it is said below, a deep level stays put while those edges move, so its depth changes by that edge's shift.", "The formation energies and levels are from single points in our DFT code with r²SCAN, at the same k-point, on the structures that VASP relaxed: the perfect cell's and the defect's at charges of +1, 0 and −1. The elements' energies are our DFT code's too, as the chemical potentials are. The structures, the spins, the orbitals that decide which states count and the band masses are VASP's. So are r²SCAN's own gap and band edges above.", "The level (+1/0) is shallow: no deeper state of its electron was found by a search that began in PBEsol, and a hydrogen-like model with a calculated band mass of 0.26 free-electron masses binds it by roughly 0.047 eV. No negative state was found to be stable in the gap (though the crossing (+1/−1) lies only 0.23 eV inside the conduction band).", "At a charge of +1, it has 1 Ge at 2.34 Å and 2 In at 2.68 Å, where O had 1 Ge at 1.79 Å and 2 In at 2.16 Å, and lies 0.7 Å off the site.", "At a charge of −1 it or the atoms near it can rearrange, but the best such structure that was found misses being stable by 0.50 eV where it comes nearest: it has 2 In at 2.50 Å and 1 Ge at 3.01 Å, where O had 1 Ge at 1.79 Å and 2 In at 2.16 Å (of which 1 Ge is now 3.54 Å away), and lies 0.6 Å off the site, and one Ge atom has moved 1.7 Å away from the defect's site.", "These energies put the crystal 82 meV per atom above its competing phases of other formulas, so it is taken as level with them, which narrows the chemical potentials' range or fixes them.", "At a charge of −1 the extra electrons spread widely from each of the search's usual starting structures that settled in PBEsol, whose conduction band lies too low. So four distorted starting structures were relaxed again at a k-point where that band lies 0.94 eV higher. The lowest structure that kept those electrons localised was relaxed in r²SCAN at the usual k-point, and kept them there too.", "Cl₂ and O₂ are taken as no richer than at 1000 K and 1 bar, and all else is at 0 K. With the Fermi level less than 0.95 eV above the valence-band top its energy is below zero, so it would form until it had pushed the Fermi level back. No growth is in equilibrium with so unstable a crystal. Its own atoms' chemical potentials are on average 0.08 eV higher than those that are used, and one element's may be many times that, which would shift the formation energies, but not the levels. The supercell's shape and volume were held, and the strain around this Cl reaches its images, so the formation energies may be too high or too low.", "Only the nearest neighbours are listed, so longer bonds may be left out. HSE06 often makes so wide a gap too narrow, by a few tenths of an eV or, in the widest, by over 2 eV, so levels may lie further from one edge or both than is given, and one just inside the true gap may be missed. The edges' error also passes into the formation energies of charged states, and of those with a shallow or localised carrier."]}, "run_times": {"this_property": ["Our DFT code, r²SCAN single point (10 atoms, 81 k-points): 6 s on 4 vCPUs (AMD EPYC).", "Our DFT code, HSE06 single point with band energies (10 atoms, 81 k-points, bands at 2 k-points): 32 s on 16 vCPUs (AMD EPYC).", "Our DFT code, r²SCAN single point with band energies (10 atoms, 180 k-points, bands at 4 k-points): 7 s on 4 vCPUs (AMD EPYC).", "Our DFT code, r²SCAN DFPT Γ-point phonons, permittivity and Born charges with their ground state (10 atoms, 5×5×5 k-mesh, further k-points of its own for the field's response): 1.7 min on 4 vCPUs (Intel Xeon 6975P-C).", "pydefect, finite-size charge corrections, 12 runs: 2 to 3 s each on 4 vCPUs (AMD EPYC), summing to 35 s.", "Our DFT code, r²SCAN single point, 4 runs (80 atoms, 1 k-point): from 50 s (spin-polarised) to 76 s on 4 vCPUs (Intel Xeon), summing to 4.4 min.", "Its runs, timed or not, include those on the perfect crystal, and any on an element, but not those behind its hull of competing phases."]}}